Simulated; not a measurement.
{"formula": "NiCu2Al3", "space_group": "P4/mmm", "property": "optical response and colour of a metal", "method": {"name": "r²SCAN", "program": "dft", "known_error": "In our tests on 21 metals, its reflectance near 633 nm missed the measured one by 4 percentage points in the median, but by 19 to 28 in copper, TiN and AuAl₂, and in an earlier test by 38 in VN."}, "notes": ["The spectrum is that of independent particles, without local fields or spin–orbit coupling. The free electrons' damping isn't calculated, but taken as 0.1 eV. The transitions between bands are smeared by 0.1 eV, and their lifetimes, which would smooth peaks and dips, are left out.", "A reflectance is a flat surface's at normal incidence, and the colour is that of its mirror reflection in daylight. They and ε are means over polarisations. The film is free-standing and has that mean ε, and the sunlight is AM1.5G. The sphere is far smaller than the wavelength, and a value for a range is a mean over photon energy.", "r²SCAN puts the filled d bands of Cu too high, so any transitions from them begin too low, in a true metal by some tenths of an eV.", "The lowest plasmon is taken as the first energy at which ε₁ rises through zero with an ε₂ under 2, or under 5 if that zero is sharp. The strongest peak of energy loss can lie far higher. Over 8 eV ε₁ often grazes zero, so the plasmon can be many eV wide, and another zero could have counted. Its energy hasn't been tested against measurement."], "structure": {"cell": {"a": 2.922, "c": 8.767}, "sites": [["Ni", "1a", 0, 0, 0], ["Cu", "2g", 0, 0, 0.3303], ["Al", "1d", 0.5, 0.5, 0.5], ["Al", "2h", 0.5, 0.5, 0.1569]], "relaxed_in": "r²SCAN", "starting_structure": "a calculated one from the Alexandria database"}, "values": {"unscreened_plasma_energy_of_free_electrons_eV": 6.45, "least_unscreened_plasma_energy_over_polarisations_eV": 6.28, "polarisation_of_plasmon_and_onset": "none, as they are those of the mean ε", "lowest_plasmon_eV": 16.83, "interband_onset_eV": null, "reflectance_percent": {"450 nm": 64, "550 nm": 64, "633 nm": 65, "650 nm": 65}, "permittivity_at_633_nm": {"ε1": -7.9, "ε2": 30}, "interband_ε2": {"0.5 eV": 37, "0.75 eV": 17, "1 eV": 15, "1.25 eV": 20, "1.5 eV": 37, "2 eV": 28, "3 eV": 13, "5 eV": 8.6}, "plasmonic_quality_−ε1/ε2_at_633_nm": 0.27, "colour_CIELAB": {"L*": 84, "a*": 0, "b*": 1, "C*": 1}, "sunlight_absorbed_by_an_opaque_piece_percent": 34, "daylight_through_a_10_nm_film_percent": 16, "width_of_hyperbolic_range_eV": 0.0, "absorption_of_a_small_sphere_in_water_um2_per_um3": {"400 to 700 nm": 13, "700 to 1350 nm": 4.7}, "mean_interband_ε2_from_800_to_2500_nm": 23}, "ground_state": {"method": "r²SCAN", "program": "dft", "energy_above_hull_meV_per_atom": 38, "magnetic_order": "none"}, "notes_on_the_results": {"notes": ["The free electrons' plasma energy is 6.45 eV (6.5 across c and 6.3 along c). The mean ε₁ first rises through zero at 1.19 eV, but with an ε₂ of 19 that is too damped to count as a plasmon. The lowest zero that is sharp, or has little loss, is the plasmon at 16.83 eV.", "Up to 8 eV, the mean ε₂ of the transitions between bands has a local peak of 39 at 1.6 eV. It is already over 1 at 0.3 eV, the lowest energy that is looked at, so no onset is given. A clear window, in which it stays under 1 just above the plasmon, is looked for only where the plasmon lies under 5 eV.", "At 633 nm, depending on the polarisation, it reflects 64% across c and 67% along c, a contrast of 3 points.", "Between 0.5 and 5 eV, a small sphere of it in water absorbs with its most prominent peak at 1.11 eV, where its cross-section for each volume is 6.5 μm² per μm³ and ε is −0.63 + 13i for the polarisation that absorbs most. By 5 eV that cross-section has risen further, to 62. The sphere's plasmon needs ε₁ near −3.5 and a small ε₂.", "From 1.12 eV to 1.24 eV, ε₁ is negative for one polarisation and positive for another. But to count as hyperbolic it has to be larger in size than ε₂ in both, and no such range is 0.05 eV wide. Within that stretch it comes nearest at 1.16 eV, where ε is −6.0 + 20i across c and 5.1 + 14i along c."]}, "run_times": {"this_property": ["r²SCAN single point with independent-particle optics (6 atoms, 768 k-points, 192-point k-mesh for the optics, 64 bands, k·p interpolation between the k-points): 45 s on 4 vCPUs (Intel Xeon)."]}}